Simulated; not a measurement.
{"material": "amorphous Sc₀.₇Al₀.₃O₁.₂₉N₀.₁₄ on GaN", "family": "amorphous insulators on GaN and silicon carbide", "design": {"channel": "GaN", "host": "Sc", "guest": "Al", "share": 0.3, "nitrogen": 0.1}, "what": "one cell of amorphous Sc₀.₇Al₀.₃O₁.₂₉N₀.₁₄", "formula": "Al14Sc33N7O60", "method": "Quenched from the melt with the learned potential PET-MAD, which also gave the vibrations, and relaxed with its cell in r²SCAN (our DFT code). The gap with vibrations is from one snapshot, so its difference from the gap at rest is noisy. A gap is at Γ. It passes over one filled level for every 20 anions, and up to as many empty ones that are spread over fewer than ten atoms. The optical permittivity is from r²SCAN in VASP.", "check_against_measurements": {"summary": "Barriers for holes were compared with 18 photoemission values from three groups, mostly of simple oxides on GaN. A change of insulator within one group's values was 0.63 eV off, against 1.03 eV for predicting no change, but among the metal oxides alone it was hardly better than predicting no change. Barriers for electrons failed the same check (1.6 eV off, no better than no change), and oxynitrides, the interface's own dipole and the other properties are unchecked.", "properties": {"barrier for holes": {"bar": "missed, with an error in a change of 0.63 eV, where 0.5 was allowed and predicting no change gives 1.03", "least_change_taken_as_resolved": "0.65 eV"}}, "failed": {"barrier for electrons": "an error in a change of 1.63 eV, against a bar of 0.50 and 1.60 for predicting no change"}}, "known_limit": "Against 12 measured cases on GaN and SiC, ten of this method's conduction edges were within about 0.8 eV, as often high as low. MgO's was about 3 eV too low, and that of an oxide of Al and Ti 1.5 eV too high. So a change in the barrier for electrons between insulators was no better than predicting none.", "caveats": ["By our own rule, a cell is partly crystallised if its cations' strongest Bragg peak is over half a perfect crystal's. Glassy ones have 0.15 to 0.4 of it, and some lie between.", "The hybrid's gaps of these glasses can miss those of real films by about 2 eV either way. Silica's is 9.9 eV against a measured 8.9 (Afanas'ev and Stesmans, 2000), and MgO's barriers on GaN are 2.3 eV for holes and 0.1 for electrons, against a measured 1.2 and 2.8 (Supardan and colleagues, 2019)."], "quench_ps": 13.8, "partly_crystallised": false, "gap_ev": {"r2scan": 3.846, "hse06": 4.786, "dielectric_dependent_pbe0": 5.611, "dielectric_dependent_pbe0_with_vibrations": 5.446}, "cations": {"Al": {"anions_around": 4.214, "median_bond_angstrom": 1.805}, "Sc": {"anions_around": 5.818, "median_bond_angstrom": 2.13}}, "largest_force_left_ev_angstrom": 0.044, "structure_from_learned_potential": {"lattice_angstrom": [[11.364, 0.0, 0.0], [0.0, 11.364, 0.0], [0.0, 0.0, 11.364]], "sites_fractional": [["O", 0.9637, 0.1654, 0.3988], ["Al", 0.0371, 0.0931, 0.9082], ["N", 0.0414, 0.8204, 0.293], ["O", 0.8342, 0.9471, 0.4098], ["Sc", 0.3157, 0.3437, 0.9981], ["O", 0.7859, 0.3779, 0.7837], ["Sc", 0.9411, 0.8569, 0.8261], ["Sc", 0.3873, 0.2629, 0.3457], ["Sc", 0.9364, 0.5903, 0.8566], ["O", 0.3495, 0.4518, 0.8669], ["O", 0.1652, 0.0298, 0.9896], ["Sc", 0.4251, 0.6205, 0.8705], ["O", 0.9934, 0.5274, 0.6746], ["Sc", 0.0496, 0.6893, 0.6104], ["O", 0.6936, 0.8635, 0.6158], ["Sc", 0.8501, 0.4246, 0.6197], ["Al", 0.5477, 0.5073, 0.6083], ["Sc", 0.4421, 0.9879, 0.3137], ["N", 0.9278, 0.7408, 0.4964], ["Sc", 0.3586, 0.6154, 0.3648], ["O", 0.4036, 0.9795, 0.1342], ["O", 0.9555, 0.9679, 0.9669], ["O", 0.548, 0.5773, 0.9994], ["O", 0.2453, 0.2397, 0.2402], ["O", 0.0974, 0.4055, 0.3686], ["Sc", 0.5573, 0.1507, 0.8225], ["O", 0.5632, 0.3153, 0.8914], ["O", 0.9149, 0.3747, 0.1737], ["Sc", 0.2192, 0.4284, 0.2272], ["N", 0.4964, 0.3476, 0.622], ["O", 0.1627, 0.3774, 0.071], ["Sc", 0.8135, 0.5294, 0.1379], ["O", 0.4417, 0.6075, 0.5444], ["N", 0.1962, 0.6833, 0.4817], ["O", 0.0202, 0.4426, 0.8965], ["O", 0.2726, 0.0149, 0.3268], ["O", 0.3663, 0.1718, 0.0198], ["Al", 0.8455, 0.2341, 0.4533], ["Sc", 0.6778, 0.7247, 0.9994], ["O", 0.7276, 0.1931, 0.3569], ["O", 0.3253, 0.9225, 0.8416], ["Sc", 0.2482, 0.089, 0.1485], ["Sc", 0.2345, 0.8662, 0.4245], ["O", 0.0381, 0.7313, 0.9108], ["Al", 0.6998, 0.8891, 0.4642], ["Al", 0.108, 0.9912, 0.6542], ["Sc", 0.0965, 0.3728, 0.749], ["O", 0.5674, 0.8163, 0.1044], ["O", 0.9731, 0.2904, 0.6647], ["O", 0.3435, 0.8512, 0.5813], ["O", 0.6972, 0.7413, 0.4138], ["Al", 0.5021, 0.0977, 0.084], ["O", 0.7243, 0.0842, 0.8135], ["O", 0.4996, 0.599, 0.257], ["Sc", 0.596, 0.2503, 0.5049], ["Al", 0.4588, 0.3751, 0.782], ["O", 0.5507, 0.3437, 0.3643], ["O", 0.7628, 0.2319, 0.5872], ["O", 0.0781, 0.0703, 0.2035], ["Al", 0.2034, 0.3846, 0.4786], ["Al", 0.3215, 0.6945, 0.5964], ["O", 0.3936, 0.4165, 0.1367], ["Sc", 0.7542, 0.0384, 0.2709], ["Sc", 0.7756, 0.6994, 0.5877], ["N", 0.9493, 0.5851, 0.279], ["O", 0.4547, 0.1457, 0.4751], ["O", 0.6705, 0.12, 0.1168], ["O", 0.8632, 0.3884, 0.4385], ["Sc", 0.4395, 0.8638, 0.9922], ["O", 0.8732, 0.7178, 0.737], ["Sc", 0.785, 0.0293, 0.9912], ["O", 0.0002, 0.0451, 0.7574], ["Sc", 0.5792, 0.7528, 0.2676], ["Al", 0.9542, 0.4302, 0.3198], ["N", 0.7948, 0.5758, 0.9661], ["Sc", 0.2779, 0.1041, 0.8712], ["Sc", 0.6712, 0.4594, 0.8949], ["O", 0.7363, 0.6853, 0.1814], ["O", 0.6154, 0.9488, 0.3473], ["Sc", 0.8477, 0.2084, 0.7585], ["O", 0.2265, 0.3828, 0.6306], ["Al", 0.5203, 0.5067, 0.1356], ["Al", 0.9793, 0.8883, 0.4357], ["O", 0.9113, 0.1874, 0.9428], ["Al", 0.368, 0.9523, 0.6928], ["N", 0.0991, 0.9726, 0.4975], ["Sc", 0.3459, 0.222, 0.6103], ["O", 0.2386, 0.2316, 0.4685], ["O", 0.4871, 0.1635, 0.2291], ["O", 0.4076, 0.8078, 0.3432], ["O", 0.3839, 0.2265, 0.7893], ["Sc", 0.6377, 0.9079, 0.7793], ["O", 0.0988, 0.8429, 0.7156], ["O", 0.2896, 0.6716, 0.7456], ["Sc", 0.2063, 0.7778, 0.8597], ["O", 0.5445, 0.7776, 0.8609], ["O", 0.6577, 0.4265, 0.1383], ["O", 0.2172, 0.6053, 0.252], ["O", 0.2515, 0.0626, 0.6807], ["Sc", 0.8577, 0.7304, 0.3117], ["O", 0.5449, 0.521, 0.768], ["O", 0.1373, 0.2226, 0.8709], ["Al", 0.0919, 0.6648, 0.3253], ["O", 0.7025, 0.5358, 0.5874], ["O", 0.5386, 0.0268, 0.946], ["Sc", 0.0037, 0.329, 0.0229], ["O", 0.3276, 0.7275, 0.9764], ["O", 0.3215, 0.4352, 0.3867], ["O", 0.7609, 0.867, 0.9068], ["Sc", 0.635, 0.276, 0.2298], ["O", 0.8383, 0.9468, 0.1543], ["Sc", 0.1239, 0.1248, 0.3752], ["Sc", 0.0138, 0.9288, 0.1405], ["O", 0.507, 0.0178, 0.7059]]}, "structure_after_r2scan": {"lattice_angstrom": [[11.238, -0.195, -0.109], [-0.195, 11.407, 0.069], [-0.109, 0.069, 11.312]], "sites_fractional": [["O", 0.9432, 0.154, 0.3758], ["Al", 0.0385, 0.0928, 0.9123], ["N", 0.0442, 0.8192, 0.2962], ["O", 0.8405, 0.9415, 0.4144], ["Sc", 0.3056, 0.3356, 0.9996], ["O", 0.7858, 0.3761, 0.7861], ["Sc", 0.938, 0.8566, 0.8274], ["Sc", 0.3874, 0.2682, 0.3396], ["Sc", 0.9377, 0.5897, 0.8596], ["O", 0.3403, 0.444, 0.8648], ["O", 0.1659, 0.0205, 0.9898], ["Sc", 0.4191, 0.6184, 0.8698], ["O", 0.9987, 0.5277, 0.679], ["Sc", 0.0512, 0.689, 0.6143], ["O", 0.693, 0.8634, 0.6136], ["Sc", 0.8521, 0.4243, 0.6233], ["Al", 0.5443, 0.5058, 0.608], ["Sc", 0.4508, 0.998, 0.3213], ["N", 0.9265, 0.7369, 0.4996], ["Sc", 0.3622, 0.6224, 0.3651], ["O", 0.4106, 0.9766, 0.138], ["O", 0.9507, 0.9678, 0.9671], ["O", 0.5449, 0.5775, 0.9976], ["O", 0.2438, 0.2381, 0.2316], ["O", 0.0979, 0.3984, 0.3635], ["Sc", 0.5604, 0.153, 0.8224], ["O", 0.5597, 0.3158, 0.8929], ["O", 0.904, 0.3726, 0.1758], ["Sc", 0.2207, 0.4353, 0.2239], ["N", 0.4951, 0.3458, 0.6215], ["O", 0.1561, 0.3835, 0.0717], ["Sc", 0.8106, 0.5311, 0.1396], ["O", 0.4396, 0.6096, 0.5476], ["N", 0.194, 0.6834, 0.4797], ["O", 0.0174, 0.4405, 0.8966], ["O", 0.2741, 0.018, 0.3262], ["O", 0.3696, 0.1679, 0.019], ["Al", 0.8471, 0.2327, 0.4574], ["Sc", 0.6768, 0.7227, 0.9951], ["O", 0.72, 0.1947, 0.3665], ["O", 0.326, 0.9209, 0.8426], ["Sc", 0.2537, 0.0843, 0.1486], ["Sc", 0.2351, 0.8688, 0.4224], ["O", 0.036, 0.7356, 0.9173], ["Al", 0.6998, 0.889, 0.4609], ["Al", 0.1061, 0.992, 0.6542], ["Sc", 0.1057, 0.3788, 0.7536], ["O", 0.5755, 0.82, 0.0968], ["O", 0.9781, 0.2928, 0.6694], ["O", 0.3421, 0.85, 0.5832], ["O", 0.6945, 0.7425, 0.4118], ["Al", 0.5083, 0.0973, 0.0858], ["O", 0.7248, 0.0841, 0.814], ["O", 0.497, 0.6063, 0.2525], ["Sc", 0.5975, 0.255, 0.5034], ["Al", 0.4521, 0.3723, 0.7818], ["O", 0.553, 0.3481, 0.3609], ["O", 0.7662, 0.2308, 0.5913], ["O", 0.0775, 0.066, 0.199], ["Al", 0.2062, 0.3826, 0.4754], ["Al", 0.319, 0.6937, 0.5967], ["O", 0.3893, 0.416, 0.137], ["Sc", 0.7898, 0.0535, 0.2829], ["Sc", 0.7716, 0.6995, 0.5879], ["N", 0.9492, 0.5839, 0.2806], ["O", 0.4552, 0.1463, 0.4704], ["O", 0.6765, 0.1255, 0.1196], ["O", 0.8698, 0.3849, 0.4429], ["Sc", 0.4411, 0.8646, 0.9921], ["O", 0.8722, 0.7133, 0.7379], ["Sc", 0.78, 0.026, 0.9955], ["O", 0.0036, 0.0461, 0.7593], ["Sc", 0.5805, 0.762, 0.2622], ["Al", 0.9533, 0.429, 0.3191], ["N", 0.7951, 0.5767, 0.9663], ["Sc", 0.2793, 0.0997, 0.8711], ["Sc", 0.6687, 0.4592, 0.8913], ["O", 0.7358, 0.6852, 0.18], ["O", 0.6246, 0.956, 0.3424], ["Sc", 0.8507, 0.2093, 0.763], ["O", 0.2288, 0.3798, 0.6276], ["Al", 0.518, 0.5086, 0.1368], ["Al", 0.9828, 0.8823, 0.4379], ["O", 0.9137, 0.1844, 0.9462], ["Al", 0.366, 0.9515, 0.6933], ["N", 0.1002, 0.977, 0.4957], ["Sc", 0.3466, 0.2174, 0.6064], ["O", 0.2372, 0.2308, 0.463], ["O", 0.486, 0.1668, 0.2271], ["O", 0.4104, 0.8128, 0.346], ["O", 0.3835, 0.2226, 0.7866], ["Sc", 0.6352, 0.9096, 0.7741], ["O", 0.0957, 0.8447, 0.7159], ["O", 0.2779, 0.6691, 0.7443], ["Sc", 0.2043, 0.7778, 0.8618], ["O", 0.5381, 0.7774, 0.8558], ["O", 0.6534, 0.43, 0.14], ["O", 0.2175, 0.6096, 0.2516], ["O", 0.2524, 0.0602, 0.6801], ["Sc", 0.8572, 0.7269, 0.3134], ["O", 0.5394, 0.5208, 0.7675], ["O", 0.145, 0.2228, 0.8816], ["Al", 0.0943, 0.6644, 0.3276], ["O", 0.7019, 0.5322, 0.5877], ["O", 0.5425, 0.0285, 0.9477], ["Sc", 0.9954, 0.3304, 0.0264], ["O", 0.3271, 0.7242, 0.9768], ["O", 0.3242, 0.4379, 0.3845], ["O", 0.7586, 0.8655, 0.9024], ["Sc", 0.639, 0.276, 0.2296], ["O", 0.8396, 0.9485, 0.1578], ["Sc", 0.1198, 0.1243, 0.3666], ["Sc", 0.0139, 0.9221, 0.136], ["O", 0.5058, 0.0215, 0.7052]]}, "run_times": ["r²SCAN and HSE06 on the channel's crystal in our DFT code (4 atoms): 11 s on 16 vCPUs (Intel Xeon).", "melt, quench and vibrations of the glass with PET-MAD, 6 runs (114 atoms): 1,691 to 1,789 s each on 4 vCPUs (AMD EPYC).", "r²SCAN relaxation of the glass in our DFT code, 6 runs (114 atoms): 129 to 417 s each on 16 vCPUs (AMD EPYC, Intel Xeon).", "levels of the glass in our DFT code, once with HSE06 and twice with dielectric-dependent PBE0, 6 runs (114 atoms): 328 to 854 s each on 16 vCPUs (Intel Xeon).", "melt and quench of the insulator on the channel with PET-MAD, 10 runs (298 atoms): 1,222 to 1,636 s each on 16 vCPUs (AMD EPYC).", "r²SCAN relaxation of the stack in our DFT code, 10 runs (388 atoms): 391 to 785 s each on 16 vCPUs (AMD EPYC, Intel Xeon)."]}